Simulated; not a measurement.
{"formula": "Ca2PtCuAl4", "space_group": "Amm2", "property": "optical response and colour of a metal", "method": {"name": "r²SCAN", "program": "dft", "known_error": "In our tests on 21 metals, its reflectance near 633 nm missed the measured one by 4 percentage points in the median, but by 19 to 28 in copper, TiN and AuAl₂, and in an earlier test by 38 in VN."}, "notes": ["The spectrum is that of independent particles, without local fields or spin–orbit coupling. The free electrons' damping isn't calculated, but taken as 0.1 eV. The transitions between bands are smeared by 0.1 eV, and their lifetimes, which would smooth peaks and dips, are left out.", "A reflectance is a flat surface's at normal incidence, and the colour is that of its mirror reflection in daylight. They and ε are means over polarisations. The film is free-standing and has that mean ε, and the sunlight is AM1.5G. The sphere is far smaller than the wavelength, and a value for a range is a mean over photon energy. The dip is the lowest clear local minimum from 390 to 750 nm, and its place is only rough.", "The lowest plasmon is taken as the first energy at which ε₁ rises through zero with an ε₂ under 2, or under 5 if that zero is sharp. The strongest peak of energy loss can lie far higher. Over 8 eV ε₁ often grazes zero, so the plasmon can be many eV wide, and another zero could have counted. Its energy hasn't been tested against measurement."], "structure": {"cell": {"a": 7.14, "b": 4.15, "c": 10.538}, "sites": [["Ca", "2a", 0, 0, 0], ["Ca", "2b", 0.5, 0, 0.1132], ["Pt", "2a", 0, 0, 0.2759], ["Cu", "2b", 0.5, 0, 0.8373], ["Al", "4c", 0.1956, 0, 0.7216], ["Al", "4c", 0.3103, 0, 0.3951]], "relaxed_in": "r²SCAN", "starting_structure": "a calculated one from the Open Quantum Materials Database"}, "values": {"unscreened_plasma_energy_of_free_electrons_eV": 4.57, "least_unscreened_plasma_energy_over_polarisations_eV": 3.94, "polarisation_of_plasmon_and_onset": "along b", "lowest_plasmon_eV": 14.37, "interband_onset_eV": null, "reflectance_percent": {"450 nm": 52, "550 nm": 50, "633 nm": 51, "650 nm": 52}, "permittivity_at_633_nm": {"ε1": -1.5, "ε2": 15}, "dip_in_reflectance": {"wavelength_nm": 580, "reflectance_percent": 49}, "interband_ε2": {"0.5 eV": 70, "0.75 eV": 35, "1 eV": 25, "1.25 eV": 17, "1.5 eV": 18, "2 eV": 14, "3 eV": 13, "5 eV": 4.5}, "plasmonic_quality_−ε1/ε2_at_633_nm": 0.1, "colour_CIELAB": {"L*": 76, "a*": 2, "b*": -2, "C*": 3}, "sunlight_absorbed_by_an_opaque_piece_percent": 40, "daylight_through_a_10_nm_film_percent": 30, "width_of_hyperbolic_range_eV": 0.0, "absorption_of_a_small_sphere_in_water_um2_per_um3": {"400 to 700 nm": 18, "700 to 1350 nm": 6.8}, "mean_interband_ε2_from_800_to_2500_nm": 29}, "ground_state": {"method": "r²SCAN", "program": "dft", "energy_above_hull_meV_per_atom": 3, "magnetic_order": "none"}, "notes_on_the_results": {"notes": ["The free electrons' plasma energy is 4.57 eV (4.5 along a, 5.2 along b and 3.9 along c). The plasmon is given for light polarised along b, where the crystal conducts best. That polarisation's ε₁ first rises through zero at 2.13 eV, but with an ε₂ of 14 that is too damped to count as a plasmon. The lowest zero that is sharp, or has little loss, is the plasmon at 14.37 eV.", "For light polarised along b, the ε₂ of the transitions between bands is already over 1 at 0.3 eV, the lowest energy that is looked at, so no onset is given. A clear window, in which it stays under 1 just above the plasmon, is looked for only where the plasmon lies under 5 eV.", "At 633 nm, depending on the polarisation, it reflects 50% along a, 50% along b and 53% along c, a contrast of 4 points by the unrounded values.", "The absorption of a small sphere of it in water has no strong, clear peak between 0.5 and 5 eV, but rises to 113 μm² per μm³ by 5 eV. The sphere's plasmon needs ε₁ near −3.5 and a small ε₂.", "From 1.27 eV to 1.96 eV, ε₁ is negative for one polarisation and positive for another, and that is the widest of several such stretches. But to count as hyperbolic it has to be larger in size than ε₂ in both, and no such range is 0.05 eV wide. Within that stretch it comes nearest at 1.40 eV, where ε is −11 + 19i along a, −11 + 19i along b and 4.5 + 18i along c."]}, "run_times": {"this_property": ["r²SCAN single point with independent-particle optics (8 atoms, 384 k-points, 61 empty bands, k·p interpolation between the k-points): 20 min on 4 vCPUs (AMD EPYC)."]}}